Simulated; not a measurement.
{"formula": "Sr2Cu2ZnO2S2", "space_group": "I4/mmm", "property": "band gap", "method": {"name": "HSE06, without phonons or spin–orbit coupling, but for the values that name the coupling", "program": "dft", "known_error": "In our tests on 80 compounds of Cu or Ag, HSE06 missed the measured gap by 0.35 eV on average, and was usually too narrow."}, "notes": ["Coordinates of k are in the reciprocal axes of the conventional cell."], "values": {"band_gap_eV": 2.29, "gap_type": "indirect", "valence_top_at": "zone-boundary point k = (0.5, 0.5, 0.5)", "conduction_bottom_at": "Γ", "least_direct_gap_eV": 2.42, "least_direct_gap_at": "Γ", "band_gap_with_spin_orbit_eV": 2.28}, "measured": ["The measured optical gap is 2.7 eV, at an unstated temperature, on a film, taken here to be of the form with space group I4/mmm (quoted by Woods-Robinson et al., arXiv:1910.08153, 2019).", "A measured optical gap includes the effect of vibrations, which usually narrow it, by as much as 1 eV in the widest gaps. The exciton's binding lowers it too, and only some calculations include that. It can lie above a calculated one where the gap is indirect or forbidden, or where it is read from a Tauc plot, which depends on the kind of transition that is assumed.", "Measured: band gap 2.5 eV.", "Measured: band gap 2.7 eV."], "structure": {"cell": {"a": 3.99, "c": 17.774}, "sites": [["Sr", "4e", 0, 0, 0.4082], ["Cu", "4d", 0, 0.5, 0.25], ["Zn", "2a", 0, 0, 0], ["O", "4c", 0, 0.5, 0], ["S", "4e", 0, 0, 0.1737]], "relaxed_in": "r²SCAN", "starting_structure": "a calculated one from the Materials Project"}, "ground_state": {"method": "r²SCAN", "program": "dft", "energy_above_hull_meV_per_atom": 76, "band_gap_eV": 1.28, "magnetic_order": "none"}, "notes_on_the_results": {"notes": ["The gap with spin–orbit coupling is HSE06's, less the 0.01 eV that the coupling takes from the gap in r²SCAN on this structure."]}, "run_times": {"this_property": ["HSE06 single point with band energies (9 atoms, 147 k-points, bands at 1 k-point): 27 s on 16 vCPUs (AMD EPYC).", "r²SCAN+SOC single point with band energies (9 atoms, 64 k-points, with a search for the band edges): 27 s on 16 vCPUs (AMD EPYC).", "Together these used 14 vCPU-minutes.", "Of these, the runs added for a study of the band edges with spin–orbit coupling used 7.2 vCPU-minutes."]}}